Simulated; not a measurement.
{"property": "hyperfine couplings of a paramagnetic defect, as ESR and ENDOR would see them", "host": "bulk hexagonal BN", "formula": "BN", "defect": "N on a site of B", "symbol": "N_B", "charge": 1, "spin_S": "1/2", "method": "Every coupling is calculated by DFT, and not measured, in the plane-wave PAW program VASP 6.6.1 (a patched build), with the tensors as in Szász, Hornos, Marsman and Gali (Phys. Rev. B 88, 075202). Each is under its method's name: the screened hybrid HSE06; DD-PBE0, an unscreened hybrid with a share of 1/ε∞ = 0.262 of exact exchange (with ε∞ from r²SCAN in our DFT code); the meta-GGA r²SCAN; or the GGA PBEsol. With less exact exchange a trapped carrier tends to spread further. The cell has 168 sites, on the measured lattice (Wyckoff, Crystal Structures, volume 1, 1963), with the Γ point alone, a cutoff of 400 eV and the PAW files B and N. The starting structure and the spin came from an earlier search over sites, shapes and spins, in r²SCAN and HSE06 in our DFT code. HSE06 relaxed it at that spin, aiming at forces under 0.05 eV/Å. Each method was then made self-consistent at that one structure and spin, from HSE06's orbitals. The contact term includes VASP's perturbative term for the core's polarisation at B and N, which VASP finds with a GGA's potential in every method. The calculation is scalar-relativistic, with no spin–orbit coupling, and so has no g shift and no orbital term. It has no vibrations either. Nuclear spins, moments and abundances are from EasySpin's table, after Stone (IAEA INDC(NDS)-0658 and 0650).", "lab_check": "For nuclei other than transition-metal guests' own, the method passed its check against 73 measured couplings of 45 centres: HSE06's median error in a coupling's size was 7%, with 65 within 30%. DD-PBE0's was 7%, r²SCAN's 10% and PBEsol's 19%. HSE06's median error in 16 measured quadrupole couplings' sizes was 8%, and 58 of 71 centres had the point group of their source's model. Signs weren't checked, and many of the measured values were read from abstracts or from others' tables. Another 8 measured centres have no finished calculation.", "known_error": "In tests in HSE06 on a few centres, the largest coupling of the atom with the most spin changed by up to 7% in a cell twice as large (5 centres, in SiC, AlN, Si₃N₄ and HfO₂), by up to 3% with a higher cutoff and finer grids (9 centres), and by under 1% when relaxed further (10). In the first two of those tests, weaker couplings changed by up to 11% and 6%. All of those were at the Γ point. For five more centres in smaller cells of InGaZnO₄, In₂O₃ and ZnO, three of them at a mean-value point, the higher cutoff and finer grids changed none by over 4%. In narrower gaps the spin reaches further, and the errors are larger: for Se⁺ in Si, in PBEsol, 512 sites on a mesh changed the nearest Si's coupling by about 20%, and a weaker one by over a factor of two. Each PAW file was tested on a few small radicals or free ions, against all-electron X2C in PySCF in the same functional, with the coupling's operator by our own code. Each isotope below has VASP's error in a for the worst test with s-like spin, and for the worst with pure p or d spin, whose a comes from polarisation alone, where there was such a test. Those errors are percentages of the all-electron HSE06 value, and a positive one lies on the side away from zero. With p or d spin, much of r²SCAN's and PBEsol's difference from HSE06 in a is this error in the core's treatment, so b and the atoms' spins compare the functionals more fairly. The field gradients weren't tested in that way. Quadrupole couplings of B, Zn, Ga, Ge and In may be somewhat off. Searching 61 defects again, with three times the random moves, found a lower state at 7 of their 183 stable charges (4%).", "definitions": "Couplings are for H = S·A·I, with the state's whole spin S, and include the sign of the isotope's magnetic moment. The isotropic part a is the contact term. The axial part b is half of the dipolar principal value of largest size, so an axial tensor has a + 2b along its axis and a − b across it. At g = 2, 28.0 MHz splits a line by 1 mT. Vzz is the electric field gradient's principal value of largest size, and η is |Vxx − Vyy|/|Vzz|. In the methods other than HSE06, b and Vzz are from the principal values whose axes lie nearest to HSE06's. An atom's spin is the net spin, in electrons, of all the space that is nearer to it than to any other atom, so a vacancy's is shared among its neighbours. The parts by angular momentum are those within its PAW sphere, which misses much of a diffuse orbital and can take in some of a neighbour's. Places are in Å from the defect's middle. They and the axes are in the Cartesian frame of the primitive cell below. A small v is a vacancy.", "structure_in_HSE06": {"in_words": "One N lies on a 3-fold site of B, with 3 N at 1.38 Å.", "atoms_as_element_x_y_z_spin": ["N 0.00 0.00 0.00 0.47", "N -1.19 0.69 0.00 0.11", "N 1.19 0.69 0.00 0.11", "N 0.00 -1.38 0.00 0.11"]}, "spin_on_all_atoms_by_element": {"HSE06": {"B": 0.09, "N": 0.91}, "DD-PBE0": {"B": 0.09, "N": 0.91}, "r²SCAN": {"B": 0.1, "N": 0.9}, "PBEsol": {"B": 0.13, "N": 0.87}}, "isotopes": {"¹⁴N": {"I": "1", "γ/2π_MHz/T": 3.078, "Q_barn": 0.02044, "natural_abundance_percent": 99.632, "tests_on_radicals": {"with s-like spin": {"all_electron_a_in_HSE06_MHz": 127, "VASP's_error_percent": {"HSE06": 2, "r²SCAN": 13, "PBEsol": 5}}, "with pure p spin": {"all_electron_a_in_HSE06_MHz": 26.2, "VASP's_error_percent": {"HSE06": 6, "r²SCAN": 67, "PBEsol": 22}}, "VASP's_error_in_b_in_HSE06_percent": 3}}, "¹¹B": {"I": "3/2", "γ/2π_MHz/T": 13.663, "Q_barn": 0.04059, "natural_abundance_percent": 80.1, "tests_on_radicals": {"with s-like spin": {"all_electron_a_in_HSE06_MHz": 375, "VASP's_error_percent": {"HSE06": 1, "r²SCAN": 2, "PBEsol": 4}}, "with pure p spin": {"all_electron_a_in_HSE06_MHz": -22.0, "VASP's_error_percent": {"HSE06": 99, "r²SCAN": -81, "PBEsol": 5}}, "VASP's_error_in_b_in_HSE06_percent": 2}}}, "about_the_shells": "No symmetry was imposed on the runs. The approximate point group has those of the crystal's operations that keep the nearby atoms within 0.07 Å (0.2 Å in a flexible network, if its bonds match), and the main spins and their couplings within 15%, in HSE06 or on a mesh if one was run. Spins and tensors are averaged over it, since the supercell and its k-point often have less symmetry than the defect. Where they split like nuclei by more than that, the group found is too low. A shell is the nuclei of one element that lie about as far from the defect's middle and whose principal values match within about 5% of the largest, by symmetry or by chance. Its values are their mean, and its place, neighbours and axis are those of one of them. Only the defect's own atoms, those with the most spin and the most strongly coupled are given, and none that lies nearly as close to the defect's image in the next cell. The values are for one frozen structure, whose spin can be gathered on fewer atoms than ESR finds. A real centre that hops or tunnels between like distortions shows their average, and one on another of the host's sites may differ.", "approximate_point_group": "D3h", "shells": [{"nucleus": "¹⁴N", "count": 1, "role": "the defect's own and the one with the most spin in HSE06", "place_Å": "0.00 0.00 0.00", "neighbours": "3 N at 1.38 Å", "spin_on_each_atom": {"HSE06": 0.47, "DD-PBE0": 0.474, "r²SCAN": 0.453, "PBEsol": 0.395}, "spin_in_its_sphere_in_HSE06": {"s": 0.02, "p": 0.377}, "isotropic_a_MHz": {"HSE06": 38.7, "DD-PBE0": 39.2, "r²SCAN": 45.7, "PBEsol": 18.6}, "core's_part_of_a_in_HSE06_MHz": -33.9, "axial_b_MHz": {"HSE06": 32.6, "DD-PBE0": 32.9, "r²SCAN": 32.1, "PBEsol": 27.4}, "principal_values_in_HSE06_MHz": [104, 6.05, 6.05], "axis_of_b_in_HSE06": "0.00 0.00 1.00", "quadrupole_coupling_eQVzz/h_MHz": {"HSE06": -5.89, "DD-PBE0": -5.87, "r²SCAN": -6.16, "PBEsol": -6.16}, "η_in_HSE06": 0.0}, {"nucleus": "¹⁴N", "count": 3, "place_Å": "0.00 -1.38 0.00", "from_the_nearest_atom_with_the_most_spin_Å": 1.38, "neighbours": "1 N at 1.38 Å and 2 B at 1.48 Å", "spin_on_each_atom": {"HSE06": 0.11, "DD-PBE0": 0.109, "r²SCAN": 0.109, "PBEsol": 0.11}, "spin_in_its_sphere_in_HSE06": {"s": 0.002, "p": 0.065}, "isotropic_a_MHz": {"HSE06": 1.43, "DD-PBE0": 1.45, "r²SCAN": 3.83, "PBEsol": -0.59}, "core's_part_of_a_in_HSE06_MHz": -5.85, "axial_b_MHz": {"HSE06": 6.89, "DD-PBE0": 6.89, "r²SCAN": 6.86, "PBEsol": 6.25}, "principal_values_in_HSE06_MHz": [15.2, -5.61, -5.3], "axis_of_b_in_HSE06": "0.00 0.00 1.00", "quadrupole_coupling_eQVzz/h_MHz": {"HSE06": 5.52, "DD-PBE0": 5.53, "r²SCAN": 5.52, "PBEsol": 5.16}, "η_in_HSE06": 0.25}, {"nucleus": "¹¹B", "count": 6, "place_Å": "-1.27 -2.15 0.00", "from_the_nearest_atom_with_the_most_spin_Å": 2.5, "neighbours": "3 N at 1.42 to 1.48 Å", "spin_on_each_atom": {"HSE06": 0.011, "DD-PBE0": 0.011, "r²SCAN": 0.012, "PBEsol": 0.015}, "spin_in_its_sphere_in_HSE06": {"s": -0.001, "p": 0.002}, "isotropic_a_MHz": {"HSE06": -3.62, "DD-PBE0": -3.62, "r²SCAN": -3.78, "PBEsol": -2.78}, "core's_part_of_a_in_HSE06_MHz": -0.34, "axial_b_MHz": {"HSE06": 0.8, "DD-PBE0": 0.81, "r²SCAN": 0.71, "PBEsol": 0.58}, "principal_values_in_HSE06_MHz": [-5.02, -3.82, -2.02], "axis_of_b_in_HSE06": "0.73 0.69 0.00", "quadrupole_coupling_eQVzz/h_MHz": {"HSE06": 3.43, "DD-PBE0": 3.45, "r²SCAN": 3.44, "PBEsol": 3.12}, "η_in_HSE06": 0.44}, {"nucleus": "¹⁴N", "count": 3, "place_Å": "-2.50 -1.45 0.00", "from_the_nearest_atom_with_the_most_spin_Å": 2.89, "neighbours": "3 B at 1.42 to 1.46 Å", "spin_on_each_atom": {"HSE06": 0.025, "DD-PBE0": 0.025, "r²SCAN": 0.026, "PBEsol": 0.029}, "spin_in_its_sphere_in_HSE06": {"s": 0.001, "p": 0.018}, "isotropic_a_MHz": {"HSE06": 1.03, "DD-PBE0": 1.04, "r²SCAN": 1.7, "PBEsol": 0.47}, "core's_part_of_a_in_HSE06_MHz": -1.44, "axial_b_MHz": {"HSE06": 1.36, "DD-PBE0": 1.34, "r²SCAN": 1.39, "PBEsol": 1.55}, "principal_values_in_HSE06_MHz": [3.75, -0.51, -0.14], "axis_of_b_in_HSE06": "0.00 0.00 1.00", "quadrupole_coupling_eQVzz/h_MHz": {"HSE06": 0.16, "DD-PBE0": 0.16, "r²SCAN": 0.13, "PBEsol": 0.05}, "η_in_HSE06": 0.22}, {"nucleus": "¹¹B", "count": 3, "place_Å": "-3.77 -2.18 0.00", "from_the_nearest_atom_with_the_most_spin_Å": 4.35, "neighbours": "3 N at 1.44 to 1.46 Å", "spin_on_each_atom": {"HSE06": 0.002, "DD-PBE0": 0.002, "r²SCAN": 0.002, "PBEsol": 0.003}, "isotropic_a_MHz": {"HSE06": -1.02, "DD-PBE0": -1.02, "r²SCAN": -1.15, "PBEsol": -0.95}, "core's_part_of_a_in_HSE06_MHz": -0.02, "axial_b_MHz": {"HSE06": 0.33, "DD-PBE0": 0.33, "r²SCAN": 0.32, "PBEsol": 0.3}, "principal_values_in_HSE06_MHz": [-1.49, -1.21, -0.37], "axis_of_b_in_HSE06": "0.87 0.50 0.00", "quadrupole_coupling_eQVzz/h_MHz": {"HSE06": 3.7, "DD-PBE0": 3.72, "r²SCAN": 3.72, "PBEsol": 3.42}, "η_in_HSE06": 0.16}, {"nucleus": "¹¹B", "count": 6, "place_Å": "0.00 -1.44 -3.33", "from_the_nearest_atom_with_the_most_spin_Å": 3.63, "neighbours": "3 N at 1.45 Å", "spin_on_each_atom": {"HSE06": 0.001, "DD-PBE0": 0.001, "r²SCAN": 0.001, "PBEsol": 0.001}, "isotropic_a_MHz": {"HSE06": 0.02, "DD-PBE0": 0.02, "r²SCAN": 0.05, "PBEsol": 0.02}, "core's_part_of_a_in_HSE06_MHz": 0.0, "axial_b_MHz": {"HSE06": 0.41, "DD-PBE0": 0.41, "r²SCAN": 0.4, "PBEsol": 0.38}, "principal_values_in_HSE06_MHz": [0.84, -0.4, -0.37], "axis_of_b_in_HSE06": "0.00 0.34 0.94", "quadrupole_coupling_eQVzz/h_MHz": {"HSE06": 3.71, "DD-PBE0": 3.73, "r²SCAN": 3.74, "PBEsol": 3.44}, "η_in_HSE06": 0.01}, {"nucleus": "¹¹B", "count": 6, "place_Å": "5.00 -0.01 0.00", "from_the_nearest_atom_with_the_most_spin_Å": 5.0, "neighbours": "3 N at 1.44 to 1.46 Å", "spin_on_each_atom": {"HSE06": 0.0, "DD-PBE0": 0.0, "r²SCAN": 0.0, "PBEsol": 0.0}, "isotropic_a_MHz": {"HSE06": -0.41, "DD-PBE0": -0.41, "r²SCAN": -0.46, "PBEsol": -0.37}, "core's_part_of_a_in_HSE06_MHz": 0.04, "axial_b_MHz": {"HSE06": 0.18, "DD-PBE0": 0.18, "r²SCAN": 0.17, "PBEsol": 0.17}, "principal_values_in_HSE06_MHz": [-0.64, -0.55, -0.05], "axis_of_b_in_HSE06": "1.00 0.01 0.00", "quadrupole_coupling_eQVzz/h_MHz": {"HSE06": 3.69, "DD-PBE0": 3.71, "r²SCAN": 3.71, "PBEsol": 3.41}, "η_in_HSE06": 0.1}, {"nucleus": "¹¹B", "count": 6, "place_Å": "2.51 -1.44 3.33", "from_the_nearest_atom_with_the_most_spin_Å": 4.41, "neighbours": "3 N at 1.44 to 1.45 Å", "spin_on_each_atom": {"HSE06": 0.0, "DD-PBE0": 0.0, "r²SCAN": 0.001, "PBEsol": 0.001}, "isotropic_a_MHz": {"HSE06": 0.03, "DD-PBE0": 0.03, "r²SCAN": 0.04, "PBEsol": 0.04}, "core's_part_of_a_in_HSE06_MHz": -0.03, "axial_b_MHz": {"HSE06": 0.26, "DD-PBE0": 0.26, "r²SCAN": 0.26, "PBEsol": 0.25}, "principal_values_in_HSE06_MHz": [0.54, -0.23, -0.22], "axis_of_b_in_HSE06": "0.51 -0.29 0.81", "quadrupole_coupling_eQVzz/h_MHz": {"HSE06": 3.72, "DD-PBE0": 3.74, "r²SCAN": 3.74, "PBEsol": 3.45}, "η_in_HSE06": 0.01}], "agreement_between_methods": {"about": "Each is against HSE06. The overlap is 1 − Σ|s − s′|/Σ(|s| + |s′|) over all atoms, and is 1 where their spins are the same. The counts and the mean are over the shells above that have a principal value of 5 MHz or more in HSE06, and the mean is of the changes' sizes, in the principal value whose axis lies nearest to that of HSE06's largest. DD-PBE0 has nearly HSE06's share of exact exchange in this host, so their agreement is little test.", "DD-PBE0": {"overlap_of_the_atoms'_spins": 1.0, "shells_with_the_same_sign_of_a": "3 of 3", "same_strongest_shell": true, "mean_change_in_the_largest_principal_value_percent": 0}, "r²SCAN": {"overlap_of_the_atoms'_spins": 0.98, "shells_with_the_same_sign_of_a": "3 of 3", "same_strongest_shell": true, "mean_change_in_the_largest_principal_value_percent": 8}, "PBEsol": {"overlap_of_the_atoms'_spins": 0.93, "shells_with_the_same_sign_of_a": "2 of 3", "same_strongest_shell": true, "mean_change_in_the_largest_principal_value_percent": 22}}, "host_crystal": {"space_group": "P6_3/mmc", "primitive_cell_Å": ["2.5040 0.0000 0.0000", "-1.2520 2.1685 0.0000", "0.0000 0.0000 6.6610"], "supercell_matrix": [[-2, 3, -1], [-2, 3, 1], [5, 3, -1]], "nearest_image_Å": 12.8}, "run_times": ["a rough start in PBEsol or PBEsol+U, an HSE06 relaxation, and the couplings in HSE06 and then in the three other methods, in VASP (168 atoms): 1,210 s on 16 vCPUs (Intel Xeon)."]}